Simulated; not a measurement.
{"formula": "Co2PdPt", "space_group": "Cmmm", "property": "plasma frequency and Fermi velocity", "method": {"name": "r²SCAN", "program": "The DFT code and BoltzTraP2 26.3.1", "known_error": "In our tests on 28 metals, its plasma frequencies missed the measured ones by 13% in the median and were mostly too high, most of all in the magnets Fe and FeSn, at 1.7 and 2.6 times the measured."}, "notes": ["BoltzTraP2 interpolated the bands from 602 irreducible k-points. The sums over the Fermi surface are at 300 K, without spin–orbit coupling. The plasma frequency is Drude's, unscreened. All electrons are taken to have one mean free path λ, which isn't calculated. Correlations that make electrons heavier are left out.", "These are the figures of the magnetic order that is given, and can change much with that order.", "The remaining notes are on the crystal's structure and ground state.", "r²SCAN puts the magnetic metals Cr, Fe and Co too low in energy beside many of their compounds, so one that has been made can seem unstable, most of all where that element is among its competing phases.", "r²SCAN can give a metal moments that are too large, or that the real one lacks, and can choose the wrong order."], "values": {"plasma_frequency_eV": 6.38, "rms_fermi_velocity_1e5_m_per_s": 5.39, "resistivity_times_mean_free_path_1e-16_ohm_m2": 7.83, "lowest_plasma_frequency_eV": 6.05, "highest_plasma_frequency_eV": 6.9, "resistivity_times_mean_free_path_along_best_axis_1e-16_ohm_m2": 6.6, "resistivity_times_mean_free_path_along_worst_axis_1e-16_ohm_m2": 9.7, "spin_polarisation_of_current_percent": 32}, "structure": {"cell": {"a": 5.325, "b": 7.469, "c": 2.662}, "sites": [["Co", "4e", 0.25, 0.25, 0], ["Pd", "2c", 0.5, 0, 0.5], ["Pt", "2d", 0, 0, 0.5]], "relaxed_in": "r²SCAN", "starting_structure": "a calculated one from the Alexandria database"}, "ground_state": {"method": "r²SCAN", "program": "dft", "energy_above_hull_meV_per_atom": 53, "magnetic_order": "ferromagnetic"}, "notes_on_the_results": {"notes": ["The plasma frequency is 6.90 eV along c, 6.18 along a and 6.05 along b, with a root mean square of 6.38.", "The resistivity times λ is 6.60 × 10⁻¹⁶ Ω m² along c, 7.79 along a and 9.70 along b, with a harmonic mean of 7.83.", "The mean plasma frequency is 5.18 eV for the majority spin and 3.73 eV for the minority spin, which add in squares. In these sums the two spins have 0.16 and 0.55 states per eV and atom, with root-mean-square velocities of 9.16 and 3.58 × 10⁵ m/s. With one relaxation time, the current's spin polarisation is 32%, in favour of the majority spin."]}, "run_times": {"this_property": ["r²SCAN single point with band energies, 3 runs (4 atoms, 4,000 k-points, spin-polarised): from 20 s (bands at 602 k-points) to 26 s (bands at 235 k-points) on 16 vCPUs (Intel Xeon), summing to 68 s.", "BoltzTraP2, band interpolation and Boltzmann transport, 2 runs (4 atoms, 13 bands): 24 s (235 irreducible k-points) and 29 s (602 irreducible k-points) on 4 vCPUs (AMD EPYC).", "Together these used 22 vCPU-minutes."]}}